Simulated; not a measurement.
{"formula": "YScNiRh", "space_group": "F-43m", "property": "orbital make-up of the electronic states", "method": {"name": "r²SCAN, with Löwdin's projections of the states", "program": "our DFT code", "known_error": "In our tests on 61 crystals, our DFT code and VASP agreed within 0.05 eV on a centre and 1 point on a share nine times in ten, but another choice of orbitals often changes a share by 10 to 60% of itself, and typically moves a centre by 0.1 eV, or by 0.3 for an early metal's d and 0.7 for a metal's p."}, "notes": ["Our DFT code projects the states on free atoms' orbitals, made orthogonal by Löwdin's method, and our own script averages over energy, so counts and shares are approximate.", "A shell's centre is the mean energy of the middle 80% of its filled states, over all its element's atoms, and its marks are the means around their 10% and 90% points. Its count includes its share of the bonds, so a formally empty shell has one too.", "Energies are from the Fermi level, and states are counted down to −12 eV, or −17 for Y 4d and Sc 3d. A shell may have gaps between its marks, so its centre is a mean and needn't be a level. Weight in a distant band can pull a mark far out, and the centre too.", "Densities of states are of both spins, and are converged to about 5%, except beside narrow peaks and in dips. Those at the Fermi level are averaged over about 0.1 eV, so beside a steep edge they take in its tail.", "The rest of the states lies in shells that aren't named, such as most elements' outer s, or in no orbital, as between the atoms. Most metals' empty p shells aren't projected on, so their neighbours' counts and shares take in part of that weight.", "The d shells of Y and Sc are wide enough to take in part of the neighbours' states, so their weight in the filled states and at the Fermi level can be too high."], "structure": {"cell": {"a": 6.591}, "sites": [["Y", "4a", 0, 0, 0], ["Sc", "4b", 0.5, 0.5, 0.5], ["Ni", "4c", 0.25, 0.25, 0.25], ["Rh", "4d", 0.75, 0.75, 0.75]], "relaxed_in": "r²SCAN", "starting_structure": "a calculated one from the Alexandria database"}, "values": {"filled_shells": {"Y 4d": {"electrons_per_atom": 2.3, "centre_eV": -2.55, "lower_mark_eV": -4.0, "upper_mark_eV": -0.7}, "Sc 3d": {"electrons_per_atom": 1.7, "centre_eV": -2.24, "lower_mark_eV": -3.7, "upper_mark_eV": -0.5}, "Ni 3d": {"electrons_per_atom": 8.9, "centre_eV": -1.82, "lower_mark_eV": -2.8, "upper_mark_eV": -1.1}, "Rh 4d": {"electrons_per_atom": 8.4, "centre_eV": -2.73, "lower_mark_eV": -3.6, "upper_mark_eV": -1.5}}, "states_at_the_fermi_level_per_eV_per_atom": 0.57, "mean_states_per_eV_per_atom_in_ranges_from_the_fermi_level": {"−1.5 to 0 eV": 0.62, "−0.3 to 0 eV": 0.61, "0 to 0.3 eV": 0.6, "0 to 1.5 eV": 0.83}, "shares_at_the_fermi_level_percent": {"Ni 3d": 22, "Rh 4d": 19, "Y 4d": 19, "Sc 3d": 18, "the rest": 22}, "states_at_the_fermi_level_per_eV_per_atom_of_its_element": {"Y 4d": 0.43, "Sc 3d": 0.42, "Ni 3d": 0.49, "Rh 4d": 0.43}}, "ground_state": {"method": "r²SCAN", "program": "our DFT code", "energy_above_hull_meV_per_atom": 93, "magnetic_order": "none"}, "notes_on_the_results": {"notes": ["Within 1.5 eV of the Fermi level the density of states, per eV and atom and averaged over about 0.1 eV, is highest (1.85) at the lower end of that range. Within 1.5 eV of the Fermi level it is lowest (0.43) at −0.65 eV."]}, "run_times": {"this_property": ["Our DFT code, r²SCAN single point with density of states (4 atoms, 9×9×9 k-mesh, 17×17×17 k-mesh for the density of states): 33 s on 4 vCPUs (Intel Xeon)."]}}